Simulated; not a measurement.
{"step": "AlH(CH3)Cl* → Al(CH3)Cl* + H*", "face": "Al₃Sc(111)", "about": "Part of a network of reactions for the thermal atomic layer deposition of Al3Sc on itself. The slab was cut from the crystal at rev-vdW-DF2's lattice (a = 4.094 Å), and is 7.3 Å thick, with its lowest 50% of atoms held and Al and Sc outermost. In rev-vdW-DF2 it had the lowest surface energy of 9 endings of 5 low-index faces that aren't polar, each in its smallest cell, at chemical potentials midway between those of the film's equilibria with its two neighbouring solids. In rev-vdW-DF2's tests of this slab with Cl, CO and an adatom, a finer k-mesh than the energies' moved an energy of adsorption by up to 0.03 eV (2.3%), a wider cell (where the site was the same) by 0.04 eV (2.8%), and more held layers by 0.11 eV (7.6%), where the percentages are of those energies' mean size.", "method": "Plane-wave PAW DFT in our DFT code. rev-vdW-DF2 made the structures and vibrations, from starts that learned potentials proposed, and r²SCAN+rVV10, optB88-vdW and RPBE are single points on those structures. optB88-vdW is close kin to rev-vdW-DF2, so their agreement shows little, and RPBE has no dispersion, so it binds large fragments too weakly. A star marks what is adsorbed. Each fragment is alone in its cell on a clean face, where a film that grows is crowded and rough. Energies are electronic, with no zero-point energy unless they say so. The slab is Al48Sc16, with its lowest 32 atoms held, in a cell of 1.16 nm² by 25 Å, with a dipole correction. Its k-mesh is 2×2 shifted for structures and 3×3 shifted for energies, which are extrapolated from a Gaussian smearing of 0.2 eV. Each energy had a search for lower electronic states. rev-vdW-DF2's also tested for a magnet, and the other methods have spin only where it found one. Wavenumbers are with the slab held still, so by the reduced mass the stretch of a bond to one of its atoms is too low, by up to about half where that atom is much the lighter. Reactants and products are each at their lowest found, and apart, from runs that aren't among those timed here. Free molecules and solids were relaxed in rev-vdW-DF2 too, in cells and meshes of their own, and each method has one cutoff for them and the slab. Atoms count as bonded within 1.22 times the sum of their covalent radii plus 0.1 Å, and hollows of different stacking aren't told apart.", "search": "The learned potential PET-MAD began 18 scans and 40 guesses with the bonds half made, and refined the lowest, which it also tried at 24 other places. Another learned potential climbed from 32 copies of the lowest tops. DFT tried 4 of the lowest paths, and a lower one may exist. Moves between sites and conformers are taken to be faster than the step. One calculator jumped between all these structures, which is the likely cause of any warning on its trajectory's energy.", "known_errors": ["Against 15 barriers of small molecules on Ru, Rh, Ir and NiAl, derived from measurements (three are those of functionals that match molecular beams, one of them RPBE), the mean absolute error was 0.41 eV (46% of the mean size) in rev-vdW-DF2, 0.50 (55%) in r²SCAN+rVV10, 0.35 (39%) in optB88-vdW and 0.16 (18%) in RPBE. On average rev-vdW-DF2 put the 7 from the gas 0.56 eV (77%) too low, the 5 splittings on the surface 0.29 eV (31%) too low and the 3 recombinations 0.28 eV (22%) too high. In rev-vdW-DF2, 29 differences between them of over 0.2 eV (0.87 on average) were 58% off, and 86% had the right sign. So rev-vdW-DF2 missed our pass mark (0.2 eV and 25%, with differences under 50% off and 85% right in sign). RPBE met it. Trends between faces are barely tested. No measured case had a halogen, a precursor or a large ligand, or was on Mo or a silicide.", "In all 26 whole reactions that were checked against tabulated enthalpies (of metal halides, carbonyls and RuO₄), all four methods put the way from the gaseous precursor to the film too far uphill, by a mean 1.6 to 1.9 eV a molecule (47% to 57% of the mean size). Their spread doesn't show this error, and how it's shared among the steps is unknown.", "A random 162 steps were searched again on PET-MAD alone, about three times as hard and from another seed. In rev-vdW-DF2 its top was over 0.1 eV lower (about 14% of a typical barrier) in 24, and that much higher in 11. Only 10 of the lower ones were converged saddles that lead to the products, and those were at most 0.5 eV lower.", "As a test of the program alone, VASP made r²SCAN+rVV10 single points on the same structures for 1099 steps of smaller fragments without spin. Its barriers differed from our DFT code's by a mean 0.004 eV (0.6% of their mean size), and by at most 0.03."], "outcome": "The top is a saddle that was converged on DFT's forces, with a negative curvature along its mode. DFT relaxations from its two sides gave the structures before and after it. Those could stop at 0.05 eV/Å, so either may be a shelf and no true minimum.", "top_above_the_reactants_eV": {"rev-vdW-DF2": -0.02, "r²SCAN+rVV10": -0.01, "optB88-vdW": 0.01, "RPBE": 0.02, "range": "0.04 eV, of values near zero (0.03 eV without RPBE)"}, "top_above_the_free_molecule_eV": {"rev-vdW-DF2": -1.72, "r²SCAN+rVV10": -1.88, "optB88-vdW": -1.7, "RPBE": -1.0, "range": "0.88 eV, 56% of their mean size (0.18 eV without RPBE)", "signs": "agree"}, "reaction_energy_eV": {"rev-vdW-DF2": -0.4, "r²SCAN+rVV10": -0.44, "optB88-vdW": -0.38, "RPBE": -0.4, "range": "0.06 eV, 15% of their mean size (0.06 eV without RPBE)", "signs": "agree"}, "rates": {"about": "By transition-state theory, at kT/h over the highest in free energy of the top and the two sides, with no tunnelling, diffusion or count of equivalent paths. Where two fragments meet, a constant is per site, and is to be multiplied by both coverages. The adsorbate's atoms vibrate harmonically on a rigid slab, with imaginary modes and those under 50 cm⁻¹ raised to that, which understates the entropy of what is loosely bound.", "°C": [200, 300, 400], "forward": {"rev-vdW-DF2_zero_point_change_to_the_top_eV": -0.04, "rev-vdW-DF2_prefactor_over_the_top_at_300_°C_per_s": "4.0e+12", "log10_rate_constant_per_s": {"rev-vdW-DF2": [13.0, 13.1, 13.0], "r²SCAN+rVV10": [13.0, 13.1, 13.0], "optB88-vdW": [12.8, 12.8, 12.8], "RPBE": [12.7, 12.8, 12.8], "range": [0.3, 0.3, 0.2], "range_without_RPBE": [0.2, 0.3, 0.2]}}, "backward": {"rev-vdW-DF2_zero_point_change_to_the_top_eV": -0.02, "rev-vdW-DF2_prefactor_over_the_top_at_300_°C_per_s": "3.8e+12", "log10_rate_constant_per_s": {"rev-vdW-DF2": [8.5, 9.3, 9.8], "r²SCAN+rVV10": [8.1, 9.0, 9.6], "optB88-vdW": [8.6, 9.3, 9.8], "RPBE": [8.2, 9.0, 9.6], "range": [0.5, 0.3, 0.2], "range_without_RPBE": [0.5, 0.3, 0.2]}}, "from_the_gas": {"about": "Of an ideal gas that is trapped at every collision, and then either leaves or takes this step, on 15 sites a nm².", "collisions_per_site_and_s_at_10_Pa": [9100.0, 8300.0, 7600.0], "log10_chance_per_collision": {"rev-vdW-DF2": [0.0, 0.0, 0.0], "r²SCAN+rVV10": [0.0, 0.0, 0.0], "optB88-vdW": [0.0, 0.0, 0.0], "RPBE": [0.0, 0.0, 0.0], "range": [0.0, 0.0, 0.0], "range_without_RPBE": [0.0, 0.0, 0.0]}}}, "in_rev-vdW-DF2": {"apart": {"AlH(CH3)Cl*": "Al to 2 Al and 1 Sc; Cl to 1 Sc; H to 1 Al", "Al(CH3)Cl*": "Al to 2 Al and 1 Sc; Cl to 1 Sc", "H*": "H to 2 Al and 1 Sc"}, "along_the_path": {"before": {"eV_against_the_top_on_the_structures_mesh": 0.0, "parting_Al1–H7_Å": 1.92, "bonded": "Al to 2 Al and 1 Sc; Cl to 1 Sc; H to 1 Al and 1 Sc"}, "top": {"eV_against_the_top_on_the_structures_mesh": 0.0, "parting_Al1–H7_Å": 2.03, "bonded": "Al to 2 Al and 1 Sc; Cl to 1 Sc; H to 1 Al and 1 Sc"}, "after": {"eV_against_the_top_on_the_structures_mesh": -0.08, "parting_Al1–H7_Å": 2.77, "bonded": "Al to 2 Al and 1 Sc; Cl to 1 Sc; H to 2 Al and 1 Sc"}}, "at_the_top": {"bonds_to_the_slab_Å": {"Al1–Al(s)": [2.63, 2.89], "Al1–Sc(s)": [2.88], "Cl6–Sc(s)": [2.72], "H7–Al(s)": [1.83], "H7–Sc(s)": [2.08]}, "own_bonds_Å": {"Al1–C2": 1.96, "C2–H3": 1.1, "C2–H4": 1.1, "C2–H5": 1.1, "Al1–Cl6": 2.25}, "bader_charge_e": -1.05, "bader_charges_e": {"Al1": 1.35, "C2": -0.72, "H3": 0.01, "H4": 0.01, "H5": 0.01, "Cl6": -0.82, "H7": -0.88}, "work_function_eV": {"clean": 4.43, "with_it": 4.41}, "d_band_centre_of_the_bonded_atoms_when_clean_eV": 1.95, "largest_move_of_a_slab_atom_Å": 0.2, "wavenumbers_cm-1": "42i 62 66 88 103 137 146 195 237 355 633 638 674 946 1116 1169 1393 1398 2937 3011 3030", "structure_Å": "Al1 0.00 0.00 2.11; C2 0.54 1.07 3.66; H3 1.53 0.73 4.02; H4 -0.18 0.94 4.47; H5 0.61 2.14 3.42; Cl6 -0.18 -2.17 2.66; H7 1.53 -0.75 1.01; Sc(s) 0.17 -1.92 -0.03; Al(s) 1.65 0.65 -0.17; Al(s) -1.39 0.59 -0.04"}}, "notes": ["No barrier was sought between the gas and its adsorbed state."], "run_times": ["a search for a fragment's poses with the learned potential PET-MAD (71 atoms): 476 s on 16 vCPUs (AMD EPYC).", "a search for a step's saddles with the learned potential PET-MAD (71 atoms): 785 s on 16 vCPUs (AMD EPYC).", "rev-vdW-DF2 search for a saddle and its ends in our DFT code, with the learned potential PET-MAD choosing the steps, 2 runs (71 atoms): 206 to 381 s each on 16 vCPUs (AMD EPYC).", "rev-vdW-DF2 relaxation of a slab in our DFT code (64 atoms): 17 s on 16 vCPUs (AMD EPYC).", "rev-vdW-DF2 single point on a slab in our DFT code, with a search for lower electronic states, 3 runs (64 to 71 atoms): 14 to 138 s each on 16 vCPUs (AMD EPYC).", "r²SCAN+rVV10 single point on a slab in our DFT code, with a search for lower electronic states, 2 runs (64 to 71 atoms): 59 to 112 s each on 16 vCPUs (AMD EPYC).", "optB88-vdW single point on a slab in our DFT code, with a search for lower electronic states, 2 runs (64 to 71 atoms): 23 to 50 s each on 16 vCPUs (AMD EPYC).", "RPBE single point on a slab in our DFT code, with a search for lower electronic states, 2 runs (64 to 71 atoms): 12 to 34 s each on 16 vCPUs (AMD EPYC).", "searches for saddles and their ends with a learned potential, and not DFT (71 atoms): 19 s on one shared H100.", "rev-vdW-DF2 force constants of an adsorbate by finite differences in our DFT code, 2 runs (71 atoms): 182 to 281 s each on 16 vCPUs (AMD EPYC)."]}